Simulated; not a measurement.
{"formula": "Fe6Ga5", "space_group": "C2/m", "property": "lattice thermal conductivity", "of": {"temperature_K": 300}, "method": {"name": "the phonons' Boltzmann equation with three-phonon, four-phonon and isotope scattering but none by electrons or spins, and wave-like tunnelling between branches, on forces from r²SCAN", "program": "The DFT code, phono3py 4.13 and FourPhonon 1.3, with our own scripts for the force constants", "known_error": "In our test on six metals, against the lattice's part in published calculations that have the electrons' scattering, three came within 15% and three were about 2 to 4 times too high, and four carbides and nitrides that we checked for their high values were 4 to 9 times too high."}, "notes": ["The conductivity is a mean over directions, for the perfect lattice as it is at 0 K, whether or not that survives to this temperature.", "The force constants were fitted to the forces in 70 randomly displaced supercells, without the long-range forces of Born charges, which need a gap.", "The forces are those of the ferromagnetic state that was calculated, at 0 K. Heat that the spins carry is left out, and so is their scattering of phonons. That scattering would lower the lattice's part, above all where the spins are disordered.", "In r²SCAN the crystal has no gap, or one of under 0.1 eV. Heat that electrons carry, which is most of a good metal's, is left out, and so is their scattering of phonons. In our test, InAs, InSb and black phosphorus, whose calculated gaps are under 0.1 eV, came within 13% of their measured conductivities. Cu, TiC and θ-TaN came within 15% of the lattice's part in published calculations that have that scattering, but W was 4 times as high. Al was about 2 to 3.5 times as high as published even without it. TiN, HfN, TaC and NbC, which were checked for their high values, were 4 to 9 times as high as published lattice parts.", "The strongest bonds set the cubic forces' share, which says little of a loosely held atom.", "The carriers' medians are weighted by the heat that each mode carries, and that of the free path needn't be the product of the other two. These medians follow whichever modes still carry the heat, so more scattering can raise them.", "Branches are counted from the lowest at each wavevector.", "The phonons' mesh has 250 wavevectors, and a listed mode's share of the heat is that of all its equivalent wavevectors together. The modes nearest Γ also stand for the longer waves that the mesh misses, so their shares, and those of the lowest frequencies, depend on the mesh.", "Tunnelling between branches is in the conductivity, and is left out of the shares of the heat and of the medians.", "The grains' walls are taken to scatter every phonon. The values by axis within one grain have the bulk crystal's tunnelling.", "An element's sites are numbered in the order in which the structure lists them.", "The heat capacity and the diffusivity too are the vibrations' alone.", "The supercells' electrons are smeared by 0.2 eV, which weakens any anomaly that comes from the Fermi surface.", "Wavevectors q are in the reciprocal axes of the conventional cell.", "The remaining notes are on the crystal's structure and ground state.", "r²SCAN puts the magnetic metals Cr, Fe and Co too low in energy beside many of their compounds, so one that has been made can seem unstable, most of all where that element is among its competing phases.", "r²SCAN can give a metal moments that are too large, or that the real one lacks, and can choose the wrong order."], "values": {"conductivity_W_per_m_K": 2.3, "conductivity_by_axis_W_per_m_K": {"a": 2.5, "b": 2.1, "c": 2.2}, "isotopically_pure_conductivity_W_per_m_K": 2.3, "conductivity_in_100_nm_grains_W_per_m_K": 1.9, "conductivity_by_axis_within_one_100_nm_grain_W_per_m_K": {"a": 2.1, "b": 1.8, "c": 1.8}, "frequency_below_which_heat_is_carried_in_100_nm_grains_cm-1": {"50%": 58, "90%": 183}, "percent_of_heat_by_the_lowest_three_branches_in_100_nm_grains": 61, "lattice_thermal_diffusivity_mm2_per_s": 0.78, "isochoric_heat_capacity_MJ_per_m3_K": 2.94, "heat_carriers": {"median_free_path_nm": 20, "median_speed_km_per_s": 2.6, "median_lifetime_ps": 6.3, "percent_of_heat_capacity_that_carries_half_the_heat": 0.44}, "frequency_below_which_heat_is_carried_cm-1": {"50%": 51, "90%": 161}, "percent_of_heat_by_frequency_cm-1": {"0 to 25": 7, "25 to 50": 39, "50 to 75": 24, "75 to 100": 7, "100 to 125": 5, "125 to 150": 6, "150 to 175": 4, "175 to 200": 2, "200 to 225": 3, "over 225": 3}, "percent_of_heat_by_branch": {"1": 21, "2": 24, "3": 25, "4": 1, "5": 1, "6": 1, "7 to 66": 28}, "modes_that_carry_the_most_heat": [{"branch": 3, "at": "q = (1/5, 1/5, 0)", "equivalent_wavevectors": 4, "frequency_cm-1": 56, "speed_km_per_s": 4.8, "lifetime_ps": 9.8, "percent_of_heat": 4.6}, {"branch": 3, "at": "q = (1/5, 0, 0)", "equivalent_wavevectors": 2, "frequency_cm-1": 38, "speed_km_per_s": 5.3, "lifetime_ps": 17, "percent_of_heat": 4.5}, {"branch": 3, "at": "q = (0, 1/5, 0)", "equivalent_wavevectors": 2, "frequency_cm-1": 42, "speed_km_per_s": 4.8, "lifetime_ps": 14, "percent_of_heat": 4.0}, {"branch": 3, "at": "q = (0, 0, 1/5)", "equivalent_wavevectors": 2, "frequency_cm-1": 47, "speed_km_per_s": 4.8, "lifetime_ps": 12, "percent_of_heat": 3.7}, {"branch": 1, "at": "q = (1/5, 0, 0)", "equivalent_wavevectors": 2, "frequency_cm-1": 19, "speed_km_per_s": 2.7, "lifetime_ps": 37, "percent_of_heat": 2.4}, {"branch": 3, "at": "q = (1/5, 0, −1/5)", "equivalent_wavevectors": 2, "frequency_cm-1": 51, "speed_km_per_s": 4.9, "lifetime_ps": 8.3, "percent_of_heat": 2.4}, {"branch": 2, "at": "q = (1/5, 0, 0)", "equivalent_wavevectors": 2, "frequency_cm-1": 20, "speed_km_per_s": 2.8, "lifetime_ps": 31, "percent_of_heat": 2.3}, {"branch": 1, "at": "q = (0, 0, 1/5)", "equivalent_wavevectors": 2, "frequency_cm-1": 26, "speed_km_per_s": 2.8, "lifetime_ps": 22, "percent_of_heat": 2.2}], "heat_capacity_weighted_anharmonic_linewidth_percent_of_frequency": 2.3, "cubic_forces_at_classical_thermal_displacements_percent_of_harmonic": 17, "four_phonon_percent_of_heat_carrying_phonons_scattering": 7, "tunnelling_percent_of_conductivity": 22}, "structure": {"cell": {"a": 10.052, "b": 7.88, "c": 7.648, "beta": 107.08}, "sites": [["Fe", "4e", 0.25, 0.25, 0], ["Fe", "4g", 0, 0.207, 0], ["Fe", "4i", 0.1082, 0, 0.8112], ["Fe", "4i", 0.3678, 0, 0.4944], ["Fe", "8j", 0.2236, 0.2753, 0.3298], ["Ga", "4i", 0.1183, 0, 0.4726], ["Ga", "4i", 0.1878, 0, 0.1613], ["Ga", "4i", 0.3745, 0, 0.9055], ["Ga", "8j", 0.0387, 0.3026, 0.7049]], "relaxed_in": "r²SCAN", "starting_structure": "a calculated one from the Materials Project"}, "ground_state": {"method": "r²SCAN", "program": "dft", "energy_above_hull_meV_per_atom": 11, "magnetic_order": "ferromagnetic"}, "notes_on_the_results": {"notes": ["The conductivity would be 6% higher without four-phonon scattering, and unchanged in the relaxation-time approximation.", "Our own correction for the longest sound waves, which phono3py's mesh samples poorly, gives 14% of the conductivity.", "Tunnelling isn't calculated again for the mean values without four-phonon scattering, with one isotope of each element and in grains, but is held at 0.51 W/(m K).", "By the fitted force constants, the lowest optical mode at Γ is 74 cm⁻¹, with 66% of its kinetic energy on Ga (38% on Ga2 and 13% on Ga4) and 34% on Fe (13% on Fe2 and 13% on Fe5); and the lowest mode of the waves that double the cell, at q = (1/2, 1/2, 0), is 56 cm⁻¹, with 66% of its kinetic energy on Ga (37% on Ga3 and 22% on Ga4) and 34% on Fe (24% on Fe5).", "A separate calculation of its harmonic spectrum, by frozen waves, found no imaginary mode at its own wavevectors."]}, "run_times": {"this_property": ["Drawing of randomly displaced supercells: 2 s on 4 vCPUs (AMD EPYC).", "r²SCAN single point, 72 runs (spin-polarised): from 1.9 min (66 atoms, 24 k-points) to 18 min (88 atoms, 3×3×3 k-mesh) on 16 vCPUs, summing to 5.2 h.", "r²SCAN single point, 2 runs (110 atoms, 48 k-points, spin-polarised): 5.5 to 6.2 min each on 32 vCPUs (AMD EPYC).", "phono3py and FourPhonon, phonon Boltzmann transport with three-phonon scattering and randomly sampled four-phonon processes, after a fit of force constants to given forces (22 atoms, 250 three-phonon q-points): 4.8 min on 16 vCPUs (AMD EPYC).", "Together these used 91 vCPU-hours."]}}